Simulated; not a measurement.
{"formula": "Ce2I3Cl3", "space_group": "P-6", "property": "electric field gradients and quadrupole couplings", "method": {"name": "r²SCAN+U (U = 1 eV on Ce)", "program": "dft", "known_error": "In our tests on 74 crystals, none a known magnet or with a U, 83 quadrupole couplings lay typically 10% from the measured ones, but small ones can be far off, and in four salts with nearly degenerate d orbitals Fe's Mössbauer splittings were mostly 1.6 to 3 times too large."}, "notes": ["The gradients are for atoms at rest. Vzz is the tensor's principal value of largest size. A coupling is the size of eQVzz/h, for the isotope's tabulated quadrupole moment Q (Stone, IAEA, INDC(NDS)-0833, 2021). A site's number counts its element's sites in the structure's order.", "Spin–orbit coupling is left out, which can move the gradients at and beside Ce and I. In our tests it moved some heavy elements' by next to nothing, and Bi's in Bi₂Se₃ by over half.", "The gradients are those of the magnetic state, whose order, uneven filling of the orbitals or slight distortion can give a site a gradient or an asymmetry that the structure's symmetry forbids. Where it makes a site's atoms differ, the largest is given. An NQR line leaves out the hyperfine field of that order, which would split it.", "The remaining notes are on the crystal's structure and ground state.", "In our tests on UO₂, CeO₂ and CeF₃, the gap in r²SCAN+U was about 1 to 3 eV too narrow (against the measured gaps in Chen and Kaltsoyannis, J. Phys. Chem. C 126, 11426, 2022; Lukens et al., Chemical Science, 2023; and Itoh et al., Journal of Luminescence, 2009).", "With spin–orbit coupling a gap in r²SCAN+U is usually too narrow, so it needn't be nearer the real one than the gap without.", "r²SCAN+U can choose the wrong magnetic order, or give one to a crystal that really has none."], "caution": "The crystal's structure or ground state is in some doubt; see the notes after the results.", "values": {"sites": {"Ce1": {"Vzz_1e21_V_per_m2": null}, "Ce2": {"Vzz_1e21_V_per_m2": null}, "I": {"Vzz_1e21_V_per_m2": 11.9, "asymmetry": 0.7, "isotope": "127I", "quadrupole_coupling_size_MHz": 198, "highest_NQR_line_MHz": 55.0}, "Cl": {"Vzz_1e21_V_per_m2": -6.31, "asymmetry": 0.12, "Vzz_axis": "at right angles to c", "isotope": "35Cl", "quadrupole_coupling_size_MHz": 12.5, "highest_NQR_line_MHz": 6.25}}}, "structure": {"cell": {"a": 8.19, "c": 4.427}, "sites": [["Ce", "1a", 0, 0, 0], ["Ce", "1d", "1/3", "2/3", 0.5], ["I", "3j", 0.0093, 0.4191, 0], ["Cl", "3k", 0.0095, 0.7681, 0.5]], "relaxed_in": "r²SCAN+U (U = 1 eV on Ce)", "starting_structure": "a calculated one from the Open Quantum Materials Database"}, "ground_state": {"method": "r²SCAN+U", "program": "dft", "energy_above_hull_meV_per_atom": 29, "magnetic_order": "ferromagnetic", "kind_of_order_is_decided_in_this_method": false}, "notes_on_the_results": {"notes": ["In 10²¹ V/m², Vzz comes out as −8.13 (asymmetry 0.00) at Ce1 and −1.9 (asymmetry 0.00) at Ce2. That isn't given as a value, since the f shell may be partly filled, and this calculation can't be relied on for which of its orbitals are filled.", "Among the atoms of Cl, Vzz lies along 3 different directions.", "By Löwdin's projections, Cl's p orbital along the axis of Vzz holds 1.89 electrons, and the two across it 1.79 each on average. These counts move charge from anions to cations, so they compare only between sites with like neighbours, and to about 0.03 electron. In our tests an imbalance of under 0.2 electron followed the gradient poorly.", "The remaining notes are on the crystal's structure and ground state.", "The magnetic order is undecided, since the lowest states are too close to rank with confidence.", "The gap depends on the order: in r²SCAN+U and on the same k-points, another state, with opposed spins and no net moment, has a gap that is 0.12 eV wider.", "The electrons with a U may settle in several states, and this is the lowest that a search found in this cell."]}, "run_times": {"this_property": ["r²SCAN+U single point with electric field gradients (8 atoms, 162 k-points, spin-polarised): 4.4 min on 4 vCPUs (Intel Xeon).", "r²SCAN+U single point (8 atoms, 162 k-points, spin-polarised): 3.0 min on 4 vCPUs (Intel Xeon).", "Together these used 29 vCPU-minutes."]}}